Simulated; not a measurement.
{"formula": "V6RhPd", "space_group": "Pm-3", "property": "phonon-limited electrical resistivity", "method": {"name": "An attempt at harmonic phonons and their coupling to each spin's electrons by linear response in PBEsol, without spin–orbit coupling", "program": "dft", "known_error": "It leaves out magnons and disorder of the spins, and in our tests it gave 0.24 to 0.79 times the measured resistivities of seven magnets that are ordered at 300 K, and Fe's current a polarisation of 21%, against 77% measured in a film (arXiv:2412.20531)."}, "notes": ["It's in PBEsol since we don't run r²SCAN's linear response on magnets."], "caution": "The crystal's structure or ground state is in some doubt; see the notes after the results.", "values": {"resistivity_300K_microohm_cm": null}, "structure": {"cell": {"a": 4.765}, "sites": [["V", "6f", 0.2479, 0, 0.5], ["Rh", "1a", 0, 0, 0], ["Pd", "1b", 0.5, 0.5, 0.5]], "relaxed_in": "r²SCAN", "starting_structure": "a calculated one from the Open Quantum Materials Database"}, "ground_state": {"method": "r²SCAN", "program": "dft", "energy_above_hull_meV_per_atom": 13, "magnetic_order": "antiferromagnetic", "kind_of_order_is_decided_in_this_method": false}, "notes_on_the_results": {"notes": ["No value is given. PBEsol loses its moments, so the response would be of another state than the ground state's. Either state may be the real one.", "The remaining notes are on the crystal's structure and ground state.", "The magnetic order is undecided, since the lowest states are too close to rank with confidence. DFT often gives a metal weak moments that the real one lacks, so this one's may not be real."]}, "run_times": {"this_property": ["PBEsol single point, 2 runs (8 atoms, spin-polarised): 16 s (96 k-points) and 61 s (896 k-points) on 4 vCPUs (Intel Xeon).", "PBEsol relaxation (8 atoms, 360 k-points, 7 steps): 24 s on 4 vCPUs (Intel Xeon).", "PBEsol relaxation (8 atoms, 896 k-points, 6 steps): 10 s on 16 vCPUs (AMD EPYC).", "Together these used 9.4 vCPU-minutes."]}}